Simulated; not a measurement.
{"formula": "Ba2CaWO6", "space_group": "I4/m", "property": "point defect", "of": {"defect": "Ca on Ba's site"}, "method": {"name": "HSE06 supercell at one k-point, with the atoms held where r²SCAN left them after a search in PBEsol, and corrected for its size", "program": "VASP 6.6.1, with our DFT code for the band gap and the permittivities, and pydefect 0.10.1 for the correction", "known_error": "This sort of defect wasn't checked systematically, but donors' levels deeper than 0.1 eV were 0.3 eV from measured ones on average, and anion vacancies' 0.5 eV; it binds localised holes less deeply than our study in r²SCAN, by up to 2 eV in the widest gaps."}, "notes": ["Charges from +2 to −2 were calculated, in a supercell of 60 atoms whose images lie 10.3 Å apart. There, at one mean-value k-point, away from Γ, VASP relaxed 18 defect structures with PBEsol, and then, with r²SCAN, the best at each charge that the defect held. A relaxation stops, often at its first step in the second functional, once it is predicted to gain under 4 meV more in the first or 8 meV in the second, and that gain is counted. One that runs out of steps may have up to 50 meV left. The size correction (after Kumagai and Oba) uses a static permittivity of 24 to 27 by axis.", "An electron that might trap itself beside it wasn't sought. This Ca has no valence electron left to give once the defect's charge is 0, so at +2 the further holes are on the host's atoms. Only the nearest neighbours are listed, so longer bonds may be left out.", "The remaining notes are on the crystal's structure and ground state.", "In a wide-gap oxide of Ti, V, Nb, Ta, Mo or W, the gap in r²SCAN is typically 0 to 15% below the measured edge of absorption, by our tests."], "caution": "Some of these results are doubtful; see the notes after them.", "structure": {"cell": {"a": 5.928, "c": 8.44}, "sites": [["Ba", "4d", 0, 0.5, 0.25], ["Ca", "2a", 0, 0, 0], ["W", "2b", 0, 0, 0.5], ["O", "4e", 0, 0, 0.2716], ["O", "8h", 0.2442, 0.2998, 0]], "relaxed_in": "r²SCAN", "starting_structure": "a measured one from the Crystallography Open Database"}, "values": {"host_band_gap_eV": 4.33, "stable_charges": [2, 0], "transition_levels": [{"charges": "+2/0", "above_valence_band_eV": 0.84, "below_conduction_band_eV": 3.49}]}, "ground_state": {"method": "r²SCAN", "program": "our DFT code", "energy_above_hull_meV_per_atom": 0, "magnetic_order": "none"}, "notes_on_the_results": {"notes": ["VASP then ran HSE06 on four of the defect's structures and on the perfect cell, with the atoms held. Those are the states that were stable in r²SCAN or might become so, and the hybrid hasn't tested any other charge. The valence-band top is the perfect cell's highest level, moved by r²SCAN's step from its k-point to the true top, and the gap of 4.3 eV is HSE06's by our DFT code. These values leave out spin–orbit coupling, which narrows the ground state's gap by 0.02 eV.", "As the Fermi level rises through the gap, the defect's charge goes from +2 to 0. (+2/0) lies 0.84 eV above the valence-band top and 3.49 eV below the conduction-band bottom. It takes more than one electron at once (negative U), and there the charge +1 lies 0.18 eV higher. No negative state was found to be stable in the gap.", "Counting from the valence-band top, the study from r²SCAN's energies, in the same gap, has (+2/+1) unsettled at 0.61 eV; (+1/0) at 0.86 eV. That study's energy at a charge of +1 isn't plain r²SCAN's, whose self-interaction tends to spread a carrier. The trapped hole's energy is taken from its orbital, as calculated in the same structure without that carrier.", "At a charge of 0, it has 6 O at 2.47 to 2.58 Å, where Ba had 12 O at 2.82 to 3.15 Å (of which 6 O are now 3.37 to 3.56 Å away), and lies 0.6 Å off the site. At a charge of +2, it has 9 O at 2.51 to 3.30 Å, where Ba had 12 O at 2.82 to 3.15 Å (of which 3 O are now 3.42 to 3.49 Å away), and lies 0.5 Å off the site, and 2 O atoms have moved 0.8 Å towards the defect's site, and two O have formed a bond of 1.51 Å.", "With self-interaction taken out, the study in r²SCAN traps a hole 0.86 eV from the valence-band top, at a charge of +1. Methods can differ by half an eV or more on such a carrier, even on one structure.", "In the study in r²SCAN, the last hole at a charge of +2 is bound hardly more deeply, if at all, than one that traps itself in the perfect crystal, which gains 0.68 eV with its self-interaction avoided. So it may belong or pass to the host, and that charge may not be stable. In such a compound of W, HSE06's gap may be too wide as well as too narrow, and the levels' depths err with it."]}, "run_times": {"this_property": ["Our DFT code, HSE06 single point with band energies (10 atoms, 4×4×4 k-mesh, bands at 1 k-point): 28 s on 16 vCPUs (AMD EPYC).", "Our DFT code, r²SCAN single point with band energies (10 atoms, 5×5×5 k-mesh, bands at 4 k-points): 5 s on 4 vCPUs (AMD EPYC).", "Our DFT code, r²SCAN DFPT Γ-point phonons, permittivity and Born charges with their ground state (10 atoms, 4×4×4 k-mesh, further k-points of its own for the field's response): 15 s on 16 vCPUs (AMD EPYC).", "pydefect, finite-size charge corrections, 37 runs: 2 to 4 s each on 4 vCPUs (AMD EPYC), summing to 85 s.", "Its runs, timed or not, include those on the perfect crystal, and the semilocal search for the defect's structures."]}}